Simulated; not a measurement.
{"formula": "Mn(H2SO4)2(HSO4)2", "space_group": "P2_1/c", "property": "band gap", "method": {"name": "HSE06, without phonons or spin–orbit coupling", "program": "dft", "known_error": "We have no test on such salts of divalent manganese, and in our tests on ten ionic halides without moments, to which it gave 4 to 6 eV, HSE06 was 1.1 to 2.6 eV narrower than the measured band gap."}, "notes": ["The least direct gap is taken within one spin.", "Excitations within a partly filled d shell can absorb light far below this gap.", "Coordinates of k are in the reciprocal axes of the conventional cell.", "The remaining notes are on the crystal's structure and ground state.", "r²SCAN+U+rVV10 can choose the wrong magnetic order, or give one to a crystal that really has none."], "caution": "The crystal's structure or ground state is in some doubt; see the notes after the results.", "structure": {"cell": {"a": 5.104, "b": 15.274, "c": 7.752, "beta": 104.93}, "sites": [["Mn", "2a", 0, 0, 0], ["H", "4e", 0.1539, 0.2267, 0.7915], ["H", "4e", 0.2745, 0.5254, 0.0875], ["H", "4e", 0.4566, 0.7404, 0.8662], ["S", "4e", 0.1407, 0.6698, 0.2498], ["S", "4e", 0.4173, 0.0858, 0.7497], ["O", "4e", 0.0258, 0.1137, 0.1726], ["O", "4e", 0.0328, 0.2429, 0.3584], ["O", "4e", 0.2855, 0.6302, 0.1335], ["O", "4e", 0.2678, 0.0397, 0.5734], ["O", "4e", 0.3005, 0.0576, 0.8925], ["O", "4e", 0.2947, 0.5661, 0.7144], ["O", "4e", 0.3378, 0.7151, 0.4079], ["O", "4e", 0.36, 0.179, 0.7071]], "relaxed_in": "r²SCAN+U+rVV10 (U = 1.7 eV on Mn)", "starting_structure": "a calculated one from the Materials Project"}, "values": {"band_gap_eV": 6.49, "gap_type": "indirect", "valence_top_at": "zone-boundary point k = (0.5, 0.5, −0.5)", "conduction_bottom_at": "Γ", "least_direct_gap_eV": 6.75, "least_direct_gap_at": "Γ", "sizes_of_the_largest_moments_within_atomic_spheres_μB": {"Mn": 4.27}}, "ground_state": {"method": "r²SCAN+U+rVV10", "program": "dft", "energy_above_hull_meV_per_atom": 0, "band_gap_eV": 5.24, "magnetic_order": "ferromagnetic", "kind_of_order_is_decided_in_this_method": false}, "notes_on_the_results": {"notes": ["Both edges belong to the majority spin.", "The remaining notes are on the crystal's structure and ground state.", "The magnetic order is undecided, since the lowest states are too close to rank with confidence.", "The gap depends on the order: in r²SCAN+U+rVV10 and on the same k-points, another state, with opposed spins and no net moment, has a gap that is 0.24 eV wider."]}, "run_times": {"this_property": ["HSE06 single point with band energies (54 atoms, 10 k-points, bands at 8 k-points, spin-polarised): 2.1 min on 16 vCPUs (AMD EPYC)."]}}